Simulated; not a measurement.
{"material": "amorphous Zr₉₁Y₉ oxide", "nominal_atomic_percent": {"O": 66.16, "Y": 3.05, "Zr": 30.8}, "how_its_cells_were_made": "The learned potential PET-MAD-S 1.6 cooled 6 melts of about 100 atoms (starting temperature 3700 to 4200 K) at 80 to 92 K/ps, with its pressure corrected to DFT's, to 45% of their starting temperature, and then to 300 K in a few ps. VASP, in r²SCAN+rVV10 without spin, then relaxed each glass's atoms and volume at 0 K. Springs kept the hot anions from pairing. So fast a quench leaves more disorder than a real glass has, and the composition may really crystallise or unmix.", "cell": "Number 2 of 6. One cell's values scatter about the glass's.", "atoms_in_the_cell": {"O": 65, "Y": 2, "Zr": 31}, "structure": {"method": "A learned potential's quench, last relaxed in r²SCAN+rVV10 by our DFT code.", "cubic_cell_side_angstrom": 10.511, "positions_angstrom": {"O": [[4.65, 8.69, 6.75], [8.04, 7.15, 2.16], [3.39, 2.43, 7.18], [6.46, 9.09, 0.29], [4.84, 3.7, 3.44], [9.58, 9.08, 10.38], [8.69, 9.1, 7.38], [8.23, 4.35, 2.65], [1.21, 3.02, 0.87], [1.79, 1.54, 5.36], [8.73, 8.4, 4.58], [8.29, 10.1, 2.28], [4.11, 8.21, 0.72], [0.07, 5.13, 1.57], [0.76, 8.85, 2.96], [3.97, 0.23, 5.23], [2.96, 4.39, 5.28], [6.51, 2.66, 1.48], [6.95, 4.7, 4.93], [3.9, 5.64, 0.4], [5.35, 5.01, 7.02], [6.43, 0.98, 3.52], [9.78, 5.89, 4.23], [3.0, 6.02, 7.76], [0.36, 10.35, 8.44], [2.76, 8.75, 8.65], [0.67, 4.49, 9.1], [5.56, 3.84, 9.8], [0.61, 3.54, 3.78], [1.18, 7.2, 5.38], [3.25, 1.29, 3.04], [5.5, 2.56, 5.53], [8.87, 1.75, 8.63], [6.63, 5.66, 0.53], [3.7, 2.95, 0.88], [5.43, 6.09, 2.9], [0.37, 4.65, 6.38], [8.16, 4.25, 8.21], [8.91, 1.91, 3.43], [7.36, 0.86, 10.42], [1.69, 9.7, 0.66], [6.24, 7.19, 5.2], [6.54, 9.82, 8.34], [3.1, 4.04, 9.15], [10.04, 1.19, 0.5], [9.21, 6.48, 9.67], [8.41, 6.66, 6.65], [3.72, 7.06, 5.03], [0.84, 0.95, 2.61], [0.48, 7.47, 7.75], [6.15, 2.22, 8.18], [10.01, 0.05, 5.16], [4.04, 0.37, 8.31], [0.8, 2.34, 7.51], [1.68, 9.53, 6.13], [9.06, 3.59, 0.2], [5.93, 8.99, 2.86], [4.5, 0.54, 0.32], [2.29, 6.04, 2.58], [7.99, 2.29, 5.69], [3.26, 9.07, 3.34], [1.47, 7.0, 0.17], [2.14, 1.52, 9.55], [6.68, 9.71, 5.56], [5.64, 7.35, 8.76]], "Y": [[10.22, 2.41, 5.46], [5.54, 0.63, 6.75]], "Zr": [[2.71, 7.73, 6.76], [9.66, 5.68, 7.91], [10.17, 8.57, 6.01], [10.17, 9.99, 1.62], [1.87, 4.98, 0.4], [0.87, 8.54, 9.45], [8.75, 5.69, 0.91], [7.08, 2.93, 3.7], [10.03, 3.05, 2.13], [3.67, 2.36, 4.72], [6.01, 7.49, 1.41], [4.9, 5.44, 4.83], [2.07, 0.65, 7.47], [2.42, 1.29, 1.18], [4.75, 9.27, 9.46], [4.88, 8.83, 4.6], [1.17, 5.49, 4.25], [8.57, 10.31, 9.06], [2.39, 7.96, 1.84], [4.16, 2.27, 9.31], [1.88, 10.38, 4.11], [7.98, 6.45, 4.1], [2.13, 4.1, 7.32], [8.13, 10.41, 4.26], [4.7, 5.57, 8.95], [7.41, 2.79, 9.9], [5.15, 4.32, 1.45], [6.29, 0.29, 1.55], [0.15, 2.41, 9.48], [6.87, 3.63, 6.8], [6.83, 8.08, 7.06]]}}, "density": {"method": "The volume that VASP's r²SCAN+rVV10 gave after the learned potential's quench.", "known_error": "It was 4% from the measured density (root mean square) in 45 oxide glasses and dense films.", "g_per_cm3": 5.79}, "thermal_conductivity": {"method": "Calculated by the harmonic theory of Allen and Feldman, in r²SCAN+rVV10 without spin, by our plane-wave PAW DFT code. That relaxed the cell's atoms again at its volume, to 0.003 eV/Å, and found its force constants by perturbation theory, at 500 eV and Γ. They were interpolated to 4×4×4 wavevectors, with the long-ranged forces of the Born charges. A mode's diffusivity sums its couplings to the others by the heat flux, and we gave that sum's delta function a Gaussian's standard deviation of 1.2 meV, which is four spacings of the lower half of the modes. The modes have Bose–Einstein statistics, and the structure is frozen at every temperature. Anharmonicity, the long free paths of sound waves, any electrons' heat and a film's interfaces are left out.", "known_error": "It usually reads low, and it failed its check on films. For about 55 bulk oxide glasses at room temperature, it gave a median 0.8 of the measured value, and 0.65 to 1.1 for eight in ten. About a quarter of those were measured as diffusivities, which we multiplied by our own heat capacities. For 19 oxide and nitride films the median was 0.8 too, but that range was 0.5 to 1.6, and it predicted the changes between one laboratory's films no better than assuming none. In–Zn and In–Ga–Zn oxides read 0.45 to 0.75, and no oxide of Hf or Zr could be checked. Other temperatures are nearly unchecked, and the cold values can be much lower still, as Si₃N₄'s was at 100 K.", "at_300_k_w_per_m_k": 1.14, "along_x_y_and_z_at_300_k_w_per_m_k": [1.09, 1.17, 1.15], "by_temperature_w_per_m_k": {"100 K": 0.53, "150 K": 0.769, "200 K": 0.939, "250 K": 1.06, "300 K": 1.14, "400 K": 1.24, "500 K": 1.29, "600 K": 1.32}}, "dielectric_response": {"method": "Perturbation theory in r²SCAN+rVV10 by our DFT code, on a shifted 2×2×2 mesh, with the ions' part from the harmonic modes at Γ. One soft mode can dominate that part in a cell.", "known_error": "These weren't themselves checked against measurements. In 356 oxide cells both constants were a median 2% above those of a method in VASP, whose static constant erred by about 25% against measured oxides. That one was 1.6 to 1.8 times too high for five of nine films with much La or Zr, and only 0.4 to 0.6 of the four highest measured constants, those of Nb₂O₅, SrTa₂O₆, LaLuO₃ and a bismuth borate.", "electronic_dielectric_constant": 4.96, "static_dielectric_constant": 33.6, "mean_born_charges_e": {"O": -2.62, "Y": 3.97, "Zr": 5.24}}, "run_times": ["r²SCAN+rVV10 relaxation, perturbation theory with a field and Allen–Feldman sums in our DFT code (98 atoms): 482 s on 16 vCPUs (AMD EPYC)."]}